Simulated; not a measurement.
{"property": "energy of a planar fault", "host": "GaN", "host_structure": "zinc-blende", "fault": "inclusion of four hexagonally stacked layers on (1 1 1)", "series": ["The inclusion of four hexagonally stacked layers on (1 1 1) in zinc-blende crystals", "Planar faults in zinc-blende GaN"], "definition": "The energy is the excess over the perfect crystal, for each unit of the fault's area. The energy is the whole inclusion's, with both its faces. A negative energy means that the faulted crystal lies below the perfect one.", "method": "r²SCAN, with plane waves and PAW, in a periodic cell of 38 atoms with no vacuum, and one fault in its 49 Å. The stacking defines the structure, so none was searched for. The atoms and the cell relaxed along the normal, keeping the threefold symmetry. The plane waves faded out smoothly about a cutoff of 510 eV, with Gaussian smearing of 0.01 eV, and energies are taken to zero width. It was relaxed on 9×9×1 k-points, and its energy is on 14×14×1. The DFT code's search for lower electronic states ran on each final structure, and included magnetic ones. HSE06, PBEsol and LDA repeated it as single points on r²SCAN's structures, at 480, 480 and 480 eV. The structures were scaled by 1.000 for PBEsol and 0.991 for LDA, which brings the pure host to that functional's own volume. HSE06 took the coarser mesh, and its energies add r²SCAN's change from that to the finer one. TASK gave band edges alone. There is no spin–orbit coupling, and no vibration or temperature. Neighbours are listed out to 2.38 Å, or to 1.22 times the nearest one's distance if that is more.", "known_errors": "Against measured intrinsic, I2 and single Shockley faults in 20 semiconductors, the median error was 10% (6 mJ/m²) in r²SCAN, 11% in HSE06, 18% in PBEsol and 29% in LDA. r²SCAN missed by a factor of 1.7 to 4.6 in ZnO, where it was low, and in GaN, InN, BeO, ZnS and ZnSe, where it was high. Other stackings' energies weren't checked. Cells half as long again moved 14 faults' energies by 1.2 mJ/m² (0.5%) on average, and at most by 9 (2.5%).", "fault_energy_mJ_per_m2": {"r2SCAN": -102, "HSE06": -136, "PBEsol": -86.3, "LDA": -82.5}, "agreement": "The methods agree on the sign. They span 53.5, or 53% of their mean size.", "band_edges": {"about": "These are one-electron levels of the repeated cell, with no exciton. Each shift is from the perfect crystal's edge, aligned by the atoms' potentials midway between faults, and a narrowing over the gap means that the bands overlap. r²SCAN looked for the edges at the crystal's valleys and along lines of the plane's zone, and the other functionals took its best k-points, which are in the cell's first two reciprocal vectors. A share is a level's within 6 Å of a fault's middle, where 26% of the atoms lie. A level that the fault binds weakly or repels depends on the faults' spacing, and on the field that their steps of potential leave between them. A shift away from the gap comes from the repetition, and a lone fault has none. Against 12 measured falls of an exciton's energy at stacking faults, HSE06's narrowing had a median error of 23% (0.03 eV). It was within 15% for six of seven faults in 4H-SiC and 78% too large for the (4,1) fault, and 31 to 52% too small in GaN, ZnO and GaAs. Other boundaries' levels weren't checked. Cells half as long again moved five narrowings by 0.02 eV (14%) on average, and more than doubled 3C-SiC's, which is polar.", "HSE06": {"perfect_gap_eV": 3.017, "narrowing_eV": 0.07, "last_filled_level": {"shift_eV": 0.079, "share_near_a_fault": 0.32, "k_in_the_plane": [0.0, 0.0]}, "first_empty_level": {"shift_eV": 0.009, "share_near_a_fault": 0.17, "k_in_the_plane": [0.0, 0.0]}}, "r2SCAN": {"perfect_gap_eV": 2.183, "narrowing_eV": 0.062, "last_filled_level": {"shift_eV": 0.073, "share_near_a_fault": 0.32, "k_in_the_plane": [0.0, 0.0]}, "first_empty_level": {"shift_eV": 0.011, "share_near_a_fault": 0.18, "k_in_the_plane": [0.0, 0.0]}}, "TASK": {"perfect_gap_eV": 2.884, "narrowing_eV": 0.083, "last_filled_level": {"shift_eV": 0.09, "share_near_a_fault": 0.32, "k_in_the_plane": [0.0, 0.0]}, "first_empty_level": {"shift_eV": 0.006, "share_near_a_fault": 0.16, "k_in_the_plane": [0.0, 0.0]}}, "agreement_on_the_narrowing": "The methods agree on the sign. They span 0.021, or 29% of their mean size."}, "rise_in_an_electron's_potential_energy_across_the_fault_towards_the_cation_face_eV": {"r2SCAN": 0.356, "HSE06": 0.383, "PBEsol": 0.331, "LDA": 0.325}, "at_the_fault_r2SCAN": {"energy_for_each_cell_of_the_plane_meV": -55.7, "area_of_that_cell_ang2": 8.76, "on_the_coarser_mesh_mJ_per_m2": -102, "expansion_along_the_normal_ang": -0.013, "before_relaxing_mJ_per_m2": -101, "layers_by_cubic_or_hexagonal_stacking": "cccccccchhhhccccccc", "nearest_inequivalent_atoms": [{"element": "Ga", "height_ang": -4.87, "stacking": "hexagonal", "neighbours_ang": "4 N at 1.948", "bader_charge_e": 1.66}, {"element": "N", "height_ang": -2.92, "stacking": "hexagonal", "neighbours_ang": "4 Ga at 1.947", "bader_charge_e": -1.67}, {"element": "Ga", "height_ang": -2.27, "stacking": "hexagonal", "neighbours_ang": "4 N at 1.947", "bader_charge_e": 1.67}, {"element": "N", "height_ang": -0.32, "stacking": "hexagonal", "neighbours_ang": "4 Ga at 1.947", "bader_charge_e": -1.67}, {"element": "Ga", "height_ang": 0.32, "stacking": "hexagonal", "neighbours_ang": "4 N at 1.947", "bader_charge_e": 1.67}, {"element": "N", "height_ang": 2.27, "stacking": "hexagonal", "neighbours_ang": "4 Ga at 1.947", "bader_charge_e": -1.67}, {"element": "Ga", "height_ang": 2.92, "stacking": "hexagonal", "neighbours_ang": "4 N at 1.947", "bader_charge_e": 1.67}, {"element": "N", "height_ang": 4.87, "stacking": "hexagonal", "neighbours_ang": "4 Ga at 1.947", "bader_charge_e": -1.66}]}, "perfect_crystal_r2SCAN": {"space_group": "F-43m (216)", "unstrained_cell_to_which_the_indices_refer": {"a_ang": 4.499, "b_ang": 4.499, "c_ang": 4.499, "alpha": 90.0, "beta": 90.0, "gamma": 90.0}, "bulk_modulus_at_fixed_shape_and_sites_GPa": 196, "unstrained_gap_eV": 2.18, "atoms": [{"element": "N", "neighbours_ang": "4 Ga at 1.948", "bader_charge_e": -1.66}, {"element": "Ga", "neighbours_ang": "4 N at 1.948", "bader_charge_e": 1.66}]}, "structure_r2SCAN": {"space_group": "P3m1 (156)", "cell_ang": [[3.181, 0.0, 0.0], [1.59, 2.755, 0.0], [0.0, 0.0, 49.335]], "atoms_ang": ["Ga 0.000 0.000 0.005", "N 0.000 0.000 1.955", "Ga 3.181 1.837 2.602", "N 3.181 1.837 4.552", "Ga 1.590 0.918 5.199", "N 1.590 0.918 7.149", "Ga 0.000 0.000 7.797", "N 0.000 0.000 9.746", "Ga 3.181 1.837 10.394", "N 3.181 1.837 12.343", "Ga 1.590 0.918 12.991", "N 1.590 0.918 14.940", "Ga 0.000 0.000 15.588", "N 0.000 0.000 17.537", "Ga 3.181 1.837 18.185", "N 3.181 1.837 20.134", "Ga 1.590 0.918 20.784", "N 1.590 0.918 22.731", "Ga 3.181 1.837 23.378", "N 3.181 1.837 25.325", "Ga 1.590 0.918 25.973", "N 1.590 0.918 27.920", "Ga 3.181 1.837 28.567", "N 3.181 1.837 30.515", "Ga 1.590 0.918 31.160", "N 1.590 0.918 33.110", "Ga 0.000 0.000 33.757", "N 0.000 0.000 35.707", "Ga 3.181 1.837 36.354", "N 3.181 1.837 38.304", "Ga 1.590 0.918 38.952", "N 1.590 0.918 40.901", "Ga 0.000 0.000 41.549", "N 0.000 0.000 43.498", "Ga 3.181 1.837 44.146", "N 3.181 1.837 46.095", "Ga 1.590 0.918 46.743", "N 1.590 0.918 48.692"]}, "run_times": ["r²SCAN relaxation of the perfect crystal, in the DFT code (2 atoms): 8 s on 8 vCPUs (AMD EPYC).", "r²SCAN relaxation of a fault, with single points of it and of the perfect crystal, in the DFT code (38 atoms): 376 s on 16 vCPUs (Intel Xeon).", "HSE06 single points on r²SCAN's structures, in the DFT code (38 atoms): 992 s on 16 vCPUs (Intel Xeon).", "PBEsol search for the perfect crystal's volume, in the DFT code (2 atoms): 4 s on 8 vCPUs (AMD EPYC).", "PBEsol single points on r²SCAN's structures, in the DFT code (38 atoms): 149 s on 16 vCPUs (Intel Xeon).", "LDA search for the perfect crystal's volume, in the DFT code (2 atoms): 5 s on 8 vCPUs (AMD EPYC).", "LDA single points on r²SCAN's structures, in the DFT code (38 atoms): 78 s on 16 vCPUs (AMD EPYC).", "TASK single points on r²SCAN's structures, in the DFT code (38 atoms): 382 s on 16 vCPUs (Intel Xeon)."]}